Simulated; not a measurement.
{"formula": "GdYCBr2", "space_group": "P3m1", "property": "effective masses", "method": {"name": "r²SCAN+rVV10 without spin–orbit coupling or phonons, as the bare bands' conductivity masses, averaged over each edge's carriers at 300 K", "program": "The DFT code and BoltzTraP2 26.3.1", "known_error": "We have no test on magnets, whose masses depend strongly on the functional."}, "notes": ["A carrier's mass is the harmonic mean over directions.", "The distance to the next band is the least at one k-point, among the states within 0.1 eV of the edge.", "A density-of-states mass is that of one band with both spins which would hold as many carriers.", "Spin–orbit coupling on its heavy atoms can change the masses markedly.", "Spin–orbit coupling splits a degenerate valence top, and can make the holes' density-of-states mass lighter.", "The moments are held in their order, which a real crystal may have lost at 300 K. Another order, even of nearly the same energy, can halve or double a heavy mass.", "The remaining notes are on the crystal's structure and ground state.", "r²SCAN+rVV10 can choose the wrong magnetic order, or give one to a crystal that really has none."], "caution": "The crystal's structure or ground state is in some doubt; see the notes after the results.", "structure": {"cell": {"a": 3.771, "c": 9.76}, "sites": [["Gd", "1a", 0, 0, 0], ["Y", "1b", "1/3", "2/3", 0.2758], ["C", "1c", "2/3", "1/3", 0.1389], ["Br", "1a", 0, 0, 0.4711], ["Br", "1b", "1/3", "2/3", 0.8002]], "relaxed_in": "r²SCAN+rVV10", "starting_structure": "a calculated one from the Open Quantum Materials Database"}, "values": {"electron_mass_mₑ": 0.46, "electron_masses_by_direction_mₑ": {"in the ab plane": 0.33, "along c": 2.6}, "electron_density_of_states_mass_mₑ": 0.96, "effective_density_of_conduction_states_at_300_K_per_cm3": 2.4e+19, "conduction_bottom_at": "M", "distance_to_the_next_conduction_band_of_its_spin_eV": 3.4, "distance_to_the_conduction_bottom_of_the_other_spin_eV": 0.35, "hole_mass_mₑ": 1.7, "hole_masses_by_direction_mₑ": {"in the ab plane": 1.2, "along c": 20}, "hole_density_of_states_mass_mₑ": 2.9, "effective_density_of_valence_states_at_300_K_per_cm3": 1.2e+20, "valence_top_at": "Γ", "distance_to_the_next_valence_band_of_its_spin_eV": 0.0, "distance_to_the_valence_top_of_the_other_spin_eV": 0.11}, "ground_state": {"method": "r²SCAN+rVV10", "program": "dft", "energy_above_hull_meV_per_atom": 8, "magnetic_order": "ferromagnetic", "kind_of_order_is_decided_in_this_method": false}, "notes_on_the_results": {"notes": ["Two bands of one spin meet at the valence top, to within 5 meV.", "The remaining notes are on the crystal's structure and ground state.", "The magnetic order is undecided, since the lowest states are too close to rank with confidence.", "The gap depends on the order: in r²SCAN+rVV10 and on the same k-points, another state, with opposed spins and no net moment, has a gap that is 0.06 eV wider.", "At its size, the gap in r²SCAN+rVV10 is typically 20 to 40% too narrow, by our tests, and can be under half the real one."]}, "run_times": {"this_property": ["r²SCAN+rVV10 single point with band energies, 5 runs (5 atoms, 576 k-points, spin-polarised): from 8 s (bands at 250 k-points) to 15 s (bands at 246 k-points) on 16 vCPUs, summing to 53 s.", "BoltzTraP2, band interpolation and Boltzmann transport (5 atoms, 6 bands, 528 irreducible k-points): 9 s on 4 vCPUs (AMD EPYC).", "Together these used 15 vCPU-minutes."]}}